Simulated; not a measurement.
{"formula": "As2O5", "space_group": "P2_12_12_1", "property": "the formation energy and the cohesive energy", "method": {"name": "the RPA on formation and cohesion, starting from the crystal as relaxed in r²SCAN", "program": "VASP 6.6.1", "as_run": ["VASP calculated the energy by the RPA, with exact exchange, on r²SCAN's orbitals, for the structure that r²SCAN relaxed, and moved no atom."], "by_quantity": ["formation energy: RPA; from grey As", "cohesive energy: RPA"], "in_general": "Exact exchange plus correlation in the random-phase approximation (RPA), on r²SCAN's orbitals, for the relaxed crystal, its elements and most free atoms, without vibrations. It takes metals and magnets. In our tests it missed 41 measured formation enthalpies by 0.05 eV per atom on average, and r²SCAN by 0.07. Twelve light insulators' cohesive energies were 0.1 to 0.4 eV per atom below the measurements in Goldzak et al. (2022). VASP gives the exchange and correlation energies. In a second check, our DFT code repeats them for the crystal and most elements, but no free atom. Our own scripts combine and extrapolate runs with several cutoffs, k-meshes, boxes and frozen cores.", "caveats": ["In our tests the RPA bound most nonmagnetic oxides and fluorides too weakly, usually by under 0.1 eV per atom, and at worst by about 0.2.", "The error is judged from the changes with the k-mesh and from tests against a second program. The cohesive energy's error also has an allowance for the free atoms, which is largest, and partly a guess, for an open d shell. Both errors leave out the RPA's own error.", "The RPA's orbitals, r²SCAN's and not PBEsol's, were chosen here partly because they matched measured energies and volumes slightly better, in tests that may have included this crystal."]}, "notes": ["VASP calculated the energy by the RPA, with exact exchange, on r²SCAN's orbitals, for the structure that r²SCAN relaxed, and moved no atom.", "The exact exchange has a correction for the frozen outer core of As, from separate runs with and without those shells in the valence.", "The error is judged from the changes with the k-mesh and from tests against a second program. The cohesive energy's error also has an allowance for the free atoms, which is largest, and partly a guess, for an open d shell. Both errors leave out the RPA's own error. Between two forms of one formula the elements cancel, which usually leaves an error of 0.01 to 0.025 eV per atom. The calculations went as far as 12 k-points for As₂O₅, with reduced cutoffs on the finest mesh."], "caution": "Some of these results are doubtful; see the notes after them.", "structure": {"cell": {"a": 4.643, "b": 8.49, "c": 8.692}, "sites": [["As", "4a", 0.1156, 0.0326, 0.284], ["As", "4a", 0.1221, 0.6528, 0.902], ["O", "4a", 0.0492, 0.0049, 0.4748], ["O", "4a", 0.0965, 0.3161, 0.5408], ["O", "4a", 0.1392, 0.1088, 0.7538], ["O", "4a", 0.1755, 0.52, 0.3306], ["O", "4a", 0.2109, 0.2233, 0.2525]], "relaxed_in": "r²SCAN", "starting_structure": "a measured one from the Crystallography Open Database"}, "values": {"formation_energy_by_the_RPA_in_eV_per_atom": "-1.34 (from grey As)", "cohesive_energy_by_the_RPA_in_eV_per_atom": 3.9}, "notes_on_the_results": {"notes": ["Formation energy by the RPA: −1.34 ± 0.03 eV per atom, from grey As (space group R-3m) and O₂ molecules, whose energies were found beforehand. Solid As is as r²SCAN+rVV10 relaxed it.", "r²SCAN itself gives a formation energy of −1.209 eV per atom, from black As (space group Cmce, not its usual form). In our tests the RPA bound most nonmagnetic oxides and fluorides too weakly, usually by under 0.1 eV per atom, and at worst by about 0.2.", "Cohesive energy by the RPA: 3.90 ± 0.05 eV per atom, from free atoms, without zero-point motion. For comparison, it gives 2.82 for grey As and 2.46 for O₂ molecules, in eV per atom.", "r²SCAN itself gives a cohesive energy of 4.06 eV per atom. On the same structure as the RPA, exact exchange alone gives 1.5 eV per atom."], "on_the_method": {"caveats": ["This run leaves out the correlation of the outer core of As, which matters in bonds to O or F, and its stated errors have no allowance for that. In our tests on compounds of As(V), VASP's RPA bound them 0.3 to 0.7 eV for each As more strongly than a second program, or than its own runs with that core, and As(III) wasn't tested."], "uncertainty_of_the_calculation": {"formation energy": "0.03 eV per atom", "cohesive energy": "0.05 eV per atom"}}}, "run_times": {"this_calculation": ["Choice of k-meshes: 2 s on 4 vCPUs (AMD EPYC).", "VASP, r²SCAN ground state, 4 runs (28 atoms): from 50 s (2 k-points) to 15 min (432 k-points) on 16 vCPUs (AMD EPYC), summing to 18 min.", "VASP, RPA@r²SCAN total energy with its ground state (28 atoms, 2 k-points, 540 eV cutoff, all bands, 360 eV response cutoff): 93 min on 32 vCPUs (AMD EPYC).", "VASP, EXX@r²SCAN energy with its ground state, 2 runs (28 atoms, 2 k-points): 62 s to 2.2 min each on 16 vCPUs (AMD EPYC).", "VASP, RPA@r²SCAN total energy at reduced cutoffs with its ground state (28 atoms, 2 k-points, 400 eV cutoff, bands to 220 eV, 150 eV response cutoff): 6.5 min on 16 vCPUs (AMD EPYC).", "VASP, RPA@r²SCAN total energy at reduced cutoffs with its ground state, 2 runs (28 atoms, 400 eV cutoff, bands to 220 eV, 150 eV response cutoff): 11 min (6 k-points) and 64 min (12 k-points) on 32 vCPUs (AMD EPYC).", "Together these used 98 vCPU-hours."]}}